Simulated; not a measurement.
{"material": "amorphous Nb₀.₈Si₀.₂O₂.₄ on 4H-SiC", "family": "amorphous insulators on GaN and silicon carbide", "design": {"channel": "4H-SiC", "host": "Nb", "guest": "Si", "share": 0.2, "nitrogen": 0}, "what": "one cell of amorphous Nb₀.₈Si₀.₂O₂.₄", "formula": "Nb24O72Si6", "method": "Quenched from the melt with the learned potential PET-MAD, which also gave the vibrations, and relaxed with its cell in r²SCAN (our DFT code). The gap with vibrations is from one snapshot, so its difference from the gap at rest is noisy. A gap is at Γ. It passes over one filled level for every 20 anions, and up to as many empty ones that are spread over fewer than ten atoms. Our DFT code is version 0.2.0, and VASP is version 6.6.1, in our patched build r10. PET-MAD gives forces in two ways, as the gradient of its energy and by a quicker direct prediction, which needn't agree with it. This cell was quenched with the gradient, and the glasses in the method's own check against measurements with the direct forces. The optical permittivity is from r²SCAN in VASP.", "check_against_measurements": {"summary": "Barriers for holes were compared with 18 photoemission values from three groups, mostly of simple oxides on GaN. A change of insulator within one group's values was 0.63 eV off, against 1.03 eV for predicting no change, but among the metal oxides alone it was hardly better than predicting no change. Barriers for electrons failed the same check (1.6 eV off, no better than no change), and oxynitrides, the interface's own dipole and the other properties are unchecked.", "properties": {"barrier for holes": {"bar": "missed, with an error in a change of 0.63 eV, where 0.5 was allowed and predicting no change gives 1.03", "least_change_taken_as_resolved": "0.65 eV"}}, "failed": {"barrier for electrons": "an error in a change of 1.63 eV, against a bar of 0.50 and 1.60 for predicting no change"}}, "known_limit": "Against 12 measured cases on GaN and SiC, ten of this method's conduction edges were within about 0.8 eV, as often high as low. MgO's was about 3 eV too low, and that of an oxide of Al and Ti 1.5 eV too high. So a change in the barrier for electrons between insulators was no better than predicting none.", "caveats": ["By our own rule, a cell is partly crystallised if its cations' strongest Bragg peak is over half a perfect crystal's. Glassy ones have 0.15 to 0.4 of it, and some lie between.", "The hybrid's gaps of these glasses can miss those of real films by about 2 eV either way. Silica's is 9.9 eV against a measured 8.9 (Afanas'ev and Stesmans, 2000), and MgO's barriers on GaN are 2.3 eV for holes and 0.1 for electrons, against a measured 1.2 and 2.8 (Supardan and colleagues, 2019)."], "quench_ps": 13.8, "partly_crystallised": false, "density_g_cm3": 3.573, "optical_permittivity_zz": 3.808, "gap_ev": {"r2scan": 3.608, "hse06": 4.652, "dielectric_dependent_pbe0": 5.534, "dielectric_dependent_pbe0_with_vibrations": 5.22}, "cations": {"Nb": {"anions_around": 5.458, "median_bond_angstrom": 1.943}, "Si": {"anions_around": 4.0, "median_bond_angstrom": 1.628}}, "largest_force_left_ev_angstrom": 0.043, "structure_from_learned_potential": {"lattice_angstrom": [[11.926, 0.0, 0.0], [0.0, 11.926, 0.0], [0.0, 0.0, 11.926]], "sites_fractional": [["O", 0.1754, 0.0591, 0.5532], ["Nb", 0.8963, 0.3415, 0.0776], ["Nb", 0.3125, 0.3423, 0.8057], ["Nb", 0.8348, 0.4333, 0.3121], ["O", 0.5779, 0.1941, 0.0171], ["O", 0.9187, 0.3158, 0.2385], ["O", 0.03, 0.2652, 0.0376], ["Nb", 0.5626, 0.2558, 0.648], ["Nb", 0.4664, 0.92, 0.9094], ["O", 0.7139, 0.3002, 0.3187], ["O", 0.6288, 0.0279, 0.1571], ["O", 0.6895, 0.5082, 0.3507], ["Nb", 0.2374, 0.9119, 0.5317], ["Si", 0.8428, 0.7614, 0.8022], ["O", 0.6859, 0.2671, 0.5306], ["O", 0.4405, 0.3243, 0.9043], ["O", 0.5616, 0.0003, 0.3821], ["O", 0.7614, 0.0873, 0.3518], ["Nb", 0.337, 0.6328, 0.8995], ["O", 0.097, 0.7973, 0.9673], ["Si", 0.2326, 0.0776, 0.8716], ["Nb", 0.6581, 0.5571, 0.744], ["O", 0.3054, 0.3937, 0.504], ["O", 0.1689, 0.8411, 0.6437], ["O", 0.4098, 0.5761, 0.4483], ["O", 0.139, 0.6039, 0.2422], ["O", 0.4146, 0.3028, 0.6886], ["O", 0.5227, 0.3889, 0.4852], ["O", 0.5418, 0.4006, 0.0964], ["Nb", 0.6807, 0.4463, 0.4972], ["O", 0.5326, 0.8009, 0.4919], ["O", 0.4632, 0.8312, 0.2736], ["Si", 0.4111, 0.4424, 0.4297], ["O", 0.6389, 0.4001, 0.6873], ["O", 0.3838, 0.953, 0.5751], ["O", 0.6791, 0.6308, 0.0922], ["O", 0.4124, 0.7778, 0.8881], ["Nb", 0.8149, 0.5811, 0.0088], ["O", 0.4529, 0.9196, 0.0675], ["O", 0.6206, 0.9779, 0.9407], ["O", 0.9744, 0.7768, 0.7664], ["O", 0.3035, 0.7864, 0.436], ["Nb", 0.5413, 0.9665, 0.5326], ["O", 0.8101, 0.4741, 0.1478], ["O", 0.1149, 0.8216, 0.196], ["O", 0.1381, 0.9384, 0.3909], ["Nb", 0.1873, 0.2576, 0.0548], ["O", 0.8371, 0.4151, 0.4728], ["O", 0.2269, 0.3645, 0.9518], ["Nb", 0.4916, 0.9753, 0.2137], ["O", 0.6674, 0.5768, 0.5746], ["O", 0.1119, 0.5365, 0.4665], ["Si", 0.0624, 0.8506, 0.3182], ["O", 0.2629, 0.1808, 0.3787], ["O", 0.6747, 0.9861, 0.6112], ["O", 0.7787, 0.2587, 0.0335], ["O", 0.8417, 0.0756, 0.1346], ["O", 0.9551, 0.0907, 0.4483], ["O", 0.9672, 0.6408, 0.0869], ["Nb", 0.1076, 0.6903, 0.1032], ["O", 0.7775, 0.0863, 0.8894], ["O", 0.0473, 0.736, 0.3905], ["O", 0.3763, 0.2505, 0.0963], ["O", 0.4903, 0.6201, 0.2562], ["O", 0.2049, 0.292, 0.2026], ["Nb", 0.644, 0.1861, 0.3914], ["Nb", 0.6835, 0.0017, 0.782], ["Nb", 0.7108, 0.1043, 0.0328], ["O", 0.7868, 0.8834, 0.7854], ["O", 0.6161, 0.1584, 0.751], ["O", 0.3325, 0.5057, 0.8129], ["Nb", 0.4395, 0.7262, 0.3919], ["O", 0.3582, 0.0247, 0.871], ["O", 0.1486, 0.9818, 0.8247], ["Nb", 0.9037, 0.0611, 0.281], ["O", 0.7217, 0.5261, 0.8937], ["Nb", 0.1167, 0.8232, 0.8159], ["O", 0.227, 0.6237, 0.0149], ["O", 0.8381, 0.7202, 0.9323], ["Nb", 0.3534, 0.2336, 0.2686], ["O", 0.0859, 0.2804, 0.4889], ["O", 0.2407, 0.1945, 0.8034], ["Nb", 0.1019, 0.1271, 0.4286], ["O", 0.37, 0.066, 0.2263], ["O", 0.1796, 0.3933, 0.6957], ["O", 0.9452, 0.5471, 0.3257], ["O", 0.0533, 0.1164, 0.268], ["O", 0.5413, 0.927, 0.7625], ["O", 0.5104, 0.2063, 0.308], ["Si", 0.4872, 0.2935, 0.0287], ["O", 0.2033, 0.1078, 0.0014], ["O", 0.4488, 0.6003, 0.0172], ["O", 0.9152, 0.4589, 0.9702], ["Nb", 0.1594, 0.4045, 0.5447], ["Si", 0.064, 0.6048, 0.3562], ["Nb", 0.5455, 0.5585, 0.1286], ["O", 0.3872, 0.3908, 0.3077], ["O", 0.7765, 0.6703, 0.7301], ["O", 0.9393, 0.9082, 0.2954], ["O", 0.2232, 0.7092, 0.8091], ["O", 0.5249, 0.1393, 0.5385], ["O", 0.5293, 0.6133, 0.7803]]}, "structure_after_r2scan": {"lattice_angstrom": [[11.848, -0.059, -0.098], [-0.059, 11.877, -0.145], [-0.098, -0.145, 11.729]], "sites_fractional": [["O", 0.1766, 0.0582, 0.5607], ["Nb", 0.887, 0.3409, 0.075], ["Nb", 0.3029, 0.332, 0.8015], ["Nb", 0.8408, 0.4339, 0.3185], ["O", 0.5703, 0.1868, 0.0246], ["O", 0.9029, 0.3052, 0.2414], ["O", 0.0253, 0.2717, 0.0401], ["Nb", 0.5596, 0.2616, 0.6614], ["Nb", 0.4607, 0.9279, 0.8937], ["O", 0.7063, 0.3193, 0.3451], ["O", 0.6356, 0.0175, 0.1559], ["O", 0.699, 0.5214, 0.356], ["Nb", 0.2403, 0.9122, 0.5265], ["Si", 0.8447, 0.7563, 0.8045], ["O", 0.689, 0.28, 0.5515], ["O", 0.4339, 0.3053, 0.8981], ["O", 0.5678, 0.9952, 0.3813], ["O", 0.7626, 0.1042, 0.3522], ["Nb", 0.3467, 0.6324, 0.883], ["O", 0.107, 0.7854, 0.9594], ["Si", 0.2254, 0.0735, 0.8664], ["Nb", 0.6388, 0.5617, 0.7599], ["O", 0.3014, 0.4029, 0.5094], ["O", 0.1796, 0.832, 0.6365], ["O", 0.4198, 0.5755, 0.4496], ["O", 0.157, 0.6087, 0.2453], ["O", 0.4004, 0.2849, 0.6814], ["O", 0.5211, 0.3841, 0.4986], ["O", 0.5359, 0.405, 0.0846], ["Nb", 0.6841, 0.4467, 0.4942], ["O", 0.5353, 0.7996, 0.4886], ["O", 0.471, 0.8257, 0.2644], ["Si", 0.4125, 0.4402, 0.4378], ["O", 0.6145, 0.4007, 0.7318], ["O", 0.3874, 0.9582, 0.5671], ["O", 0.6917, 0.6399, 0.1145], ["O", 0.3817, 0.7969, 0.8676], ["Nb", 0.8175, 0.5884, 0.0197], ["O", 0.4516, 0.922, 0.0557], ["O", 0.6211, 0.9775, 0.9344], ["O", 0.9743, 0.7639, 0.7586], ["O", 0.3051, 0.786, 0.4252], ["Nb", 0.548, 0.9644, 0.5322], ["O", 0.8143, 0.4748, 0.154], ["O", 0.1205, 0.8242, 0.188], ["O", 0.1407, 0.9436, 0.3856], ["Nb", 0.1838, 0.2546, 0.0559], ["O", 0.8455, 0.4294, 0.4841], ["O", 0.2264, 0.3607, 0.954], ["Nb", 0.4935, 0.97, 0.2069], ["O", 0.6516, 0.5651, 0.5898], ["O", 0.1206, 0.5537, 0.4732], ["Si", 0.0621, 0.8562, 0.3083], ["O", 0.2677, 0.1786, 0.3874], ["O", 0.6881, 0.9893, 0.6069], ["O", 0.7666, 0.2597, 0.0283], ["O", 0.8425, 0.0823, 0.1302], ["O", 0.9571, 0.0903, 0.4522], ["O", 0.9815, 0.6309, 0.0857], ["Nb", 0.1236, 0.686, 0.0995], ["O", 0.7821, 0.0863, 0.8872], ["O", 0.0436, 0.7425, 0.3808], ["O", 0.3722, 0.2469, 0.0976], ["O", 0.4855, 0.6125, 0.2493], ["O", 0.2036, 0.2849, 0.2085], ["Nb", 0.6401, 0.1887, 0.4035], ["Nb", 0.6907, 0.0005, 0.7776], ["Nb", 0.7057, 0.1003, 0.0316], ["O", 0.7907, 0.8789, 0.7865], ["O", 0.6106, 0.1538, 0.7555], ["O", 0.341, 0.4926, 0.8125], ["Nb", 0.4406, 0.7227, 0.3852], ["O", 0.3597, 0.0411, 0.8624], ["O", 0.1519, 0.9669, 0.8203], ["Nb", 0.9048, 0.0711, 0.2789], ["O", 0.6994, 0.5431, 0.9134], ["Nb", 0.1217, 0.8057, 0.8063], ["O", 0.2447, 0.6244, 0.011], ["O", 0.8473, 0.7227, 0.9382], ["Nb", 0.3534, 0.2268, 0.271], ["O", 0.0857, 0.2884, 0.4845], ["O", 0.2176, 0.1898, 0.7979], ["Nb", 0.1043, 0.1296, 0.4361], ["O", 0.3704, 0.0599, 0.2292], ["O", 0.1714, 0.3973, 0.7], ["O", 0.9622, 0.5384, 0.3219], ["O", 0.0547, 0.1235, 0.2715], ["O", 0.5438, 0.9241, 0.7486], ["O", 0.5186, 0.2001, 0.3025], ["Si", 0.4814, 0.2891, 0.0267], ["O", 0.197, 0.1038, 0.9994], ["O", 0.4643, 0.6248, 0.0085], ["O", 0.8958, 0.4566, 0.9639], ["Nb", 0.1545, 0.4159, 0.5476], ["Si", 0.0749, 0.611, 0.3552], ["Nb", 0.5512, 0.5643, 0.1196], ["O", 0.3929, 0.3823, 0.3141], ["O", 0.7675, 0.6633, 0.7397], ["O", 0.9404, 0.9164, 0.2841], ["O", 0.2152, 0.6789, 0.7939], ["O", 0.5366, 0.14, 0.5362], ["O", 0.508, 0.6299, 0.7872]]}, "run_times": ["r²SCAN and HSE06 on the channel's crystal in our DFT code (8 atoms): 8 s on 16 vCPUs (Intel Xeon).", "melt and quench of the insulator on the channel with PET-MAD, 10 runs (282 atoms): 1,408 to 6,523 s each on 16 vCPUs (AMD EPYC).", "r²SCAN relaxation of the stack in our DFT code, 10 runs (378 atoms): 264 to 439 s each on 16 vCPUs (AMD EPYC, Intel Xeon).", "melt, quench and vibrations of the glass with PET-MAD, on its energy's gradient, 6 runs (102 atoms): 3,851 to 4,042 s each on 4 vCPUs (AMD EPYC).", "r²SCAN relaxation of the glass in our DFT code, 6 runs (102 atoms): 176 to 1,251 s each on 16 vCPUs (AMD EPYC, Intel Xeon).", "levels of the glass in our DFT code, once with HSE06 and twice with dielectric-dependent PBE0, 6 runs (102 atoms): 224 to 452 s each on 16 vCPUs (AMD EPYC, Intel Xeon)."]}